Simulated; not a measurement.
{"formula": "CoAs3", "space_group": "Im-3", "property": "relaxed structure and ground state", "method": {"name": "BEEF-vdW", "program": "VASP 6.6.1", "in_general": "The crystal is relaxed with density functional theory in VASP, a plane-wave PAW code, using BEEF-vdW, a nonlocal van der Waals functional that was trained on molecules, solids and surfaces, with spin. DFT starts from a learned potential's guess (PET-MAD or PET-OMat) where that lies near the starting structure, and from the starting structure too where the guess goes far. A few collinear magnetic orders are tried wherever a moment survives, and the relaxation keeps the starting symmetry unless such an order lowers it. All this is at 0 K, for perfectly ordered crystals, without zero-point energy, spin–orbit coupling or a Hubbard U. VASP gives the energies, forces and stresses, and our own optimiser moves the atoms and the cell, with the stress corrected for the finite cutoff."}, "structure": {"cell": {"a": 8.319}, "sites": [["Co", "8c", 0.25, 0.25, 0.25], ["As", "24g", 0, 0.151, 0.3421]], "relaxed_in": "BEEF-vdW", "starting_structure": "a measured one from the Crystallography Open Database", "before_relaxation": {"space_group": "Im-3", "cell": {"a": 8.195}, "sites": [["Co", "8c", 0.25, 0.25, 0.25], ["As", "24g", 0, 0.1503, 0.3431]]}}, "values": {"volume_Å3_per_atom": 17.99, "density_g_per_cm3": 6.54, "formation_energy_eV_per_atom": -0.2, "band_gap_eV": 0.0, "magnetic_order": "none"}, "measured": ["Measured at an unlisted temperature: a = 8.195 Å (Mandel and Donohue, Acta Crystallographica B 27, 2288, 1971; COD 2106188). The relaxed volume is 4.6% larger. In the measured cell, the relaxed fractional coordinates put every atom within 0.01 Å of its measured place."], "notes_on_the_results": {"notes": ["Relaxed CoAs₃: space group Im-3, 16 atoms in the primitive cell, 17.99 Å³ per atom, 6.54 g/cm³", "Neighbours: Co has 6 As at 2.36 Å [CoAs₆ octahedron, angles 85 to 95°]. As has 2 Co at 2.36 Å and 2 As at 2.51 and 2.63 Å.", "Formation energy: −0.200 eV per atom, from ferromagnetic hcp Co (space group P6_3/mmc) and grey As (space group R-3m).", "Magnetism: no moments. No lower state came from starting with parallel spins.", "Band gap (BEEF-vdW): none, or under 0.05 eV, as the valence and conduction bands touch or nearly do. They are at most 0.01 eV apart, and the search goes no further. The density of states at the Fermi level, averaged over about 0.1 eV, is under 0.02 per eV per atom."]}, "run_times": {"this_calculation": ["VASP, BEEF-vdW single point, 4 runs (16 atoms): from 50 s (5×5×5 k-mesh, light settings) to 2.4 min (6×6×6 k-mesh) on 32 vCPUs, summing to 6.5 min.", "The learned potential PET-OMat, finite-difference Hessian to precondition DFT's relaxation (16 atoms): 10 s on 4 vCPUs (AMD EPYC).", "VASP, BEEF-vdW relaxation (16 atoms, 4×4×4 k-mesh, 4 steps): 3.1 min on 32 vCPUs (Intel Xeon).", "VASP, BEEF-vdW single point with band energies (16 atoms, 6×6×6 k-mesh, bands at 122 k-points): 9.4 min on 32 vCPUs (AMD EPYC).", "Together these used 10 vCPU-hours."]}}